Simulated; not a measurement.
{"formula": "FeSc(AsO4)2", "space_group": "I-4m2", "property": "band gap", "method": {"name": "HSE06, without phonons or spin–orbit coupling", "program": "dft", "known_error": "In our tests on 44 magnetic insulators of 3d metals, HSE06 missed the measured gap, mostly an edge of absorption, by 0.7 eV on average, and was usually too wide."}, "notes": ["Whether the gap is direct is judged in the zone of the magnetic cell, which is twice as large as the crystal's primitive cell and folds its bands.", "Excitations within a partly filled d shell can absorb light far below this gap.", "The remaining notes are on the crystal's structure and ground state.", "r²SCAN+U can choose the wrong magnetic order, or give one to a crystal that really has none."], "structure": {"cell": {"a": 6.626, "c": 6.107}, "sites": [["Fe", "2a", 0, 0, 0], ["Sc", "2c", 0, 0.5, 0.25], ["As", "2b", 0, 0, 0.5], ["As", "2d", 0, 0.5, 0.75], ["O", "8i", 0.1871, 0, 0.6855], ["O", "8i", 0.3095, 0, 0.0656]], "relaxed_in": "r²SCAN+U (U = 2.5 eV on Fe)", "starting_structure": "a calculated one from the Alexandria database"}, "values": {"band_gap_eV": 3.87, "gap_type": "direct", "least_direct_gap_eV": 3.87, "sizes_of_the_largest_moments_within_atomic_spheres_μB": {"Fe": 4.16}}, "ground_state": {"method": "r²SCAN+U", "program": "dft", "energy_above_hull_meV_per_atom": 54, "band_gap_eV": 2.67, "magnetic_order": "antiferromagnetic"}, "run_times": {"this_property": ["HSE06 single point with band energies (24 atoms, 32 k-points, bands at 2 k-points, spin-polarised): 88 s on 16 vCPUs (AMD EPYC)."]}}